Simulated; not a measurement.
{"subject": "Diffusion of one Ru adatom on Mo(110) with Si in a quarter of its top layer", "series": ["Adatoms on Mo(110) with Si in a quarter of its top layer, in which the adatom changes", "Ru adatoms on Mo(110), with a solute in a quarter of its top layer, in which the solute changes"], "substrate": "The cell has Mo₆₀Si₄ and one adatom, in 10.89 × 10.89 Å at 109°, and is 22.2 Å high. It was cut from the bcc crystal (a = 3.143 Å in r²SCAN+rVV10), with close-packed rows along x, and its lowest 32 atoms are held. The added element's arrangement is a chosen model, p(2×2), and wasn't compared with others, such as mixed, clustered or misfitted ones. The clean slab was relaxed in each semilocal method, also from one random shake, which found nothing lower by over 0.02 eV. No other reconstruction was tried, whatever the real face does.", "method": {"r²SCAN+rVV10": "Plane-wave PAW in the DFT code, with a cutoff of 450 eV (the middle of a smooth one), 3 × 3 k-points centred on Γ, Gaussian smearing of 0.15 eV extrapolated to zero, and a dipole correction. Spin is collinear, with a free moment. Each site and saddle is converged to 0.03 eV/Å on DFT's own forces, and each saddle's DFT curvature along its path is negative or nearly zero, unless a doubt says otherwise. Forces had an SCF tolerance of 1e-6 eV an atom, which is looser than the default. Each energy had the default, and the program's search for lower electronic states.", "PBEsol": "Converged in the same way at its own lattice constant (-0.4%), with a cutoff of 420 eV. Its points began at r²SCAN+rVV10's, and it had no search of its own for other sites or paths.", "RPBE": "Converged in the same way at its own lattice constant (+1.0%), with a cutoff of 420 eV. Its points began at r²SCAN+rVV10's, and it had no search of its own for other sites or paths.", "search": "The learned potential PET-MAD-S v1.6.0, corrected to this case's 30 r²SCAN+rVV10 points, proposed the structures. From 14 unlike places it found 2 sites and traced 5 paths between sites, and 6 exchanges with one surface atom, of which DFT followed the lowest if it came within about 0.6 eV of the hops. Every energy here is DFT's, but which sites a saddle joins, and the stability of each point in other directions, rest on that corrected potential.", "left_out": "The energies have no zero-point or thermal part, and no spin–orbit coupling. The cell is neutral, and the surface has no defects but those named."}, "known_errors": ["No measurement on a strained, capped, alloyed or partly covered metal was compared. Against 87 measured barriers on flat faces, mostly of metals, r²SCAN+rVV10's median error is 26% (0.08 eV), more often too high than too low, which misses our mark of 20%. Between cases that share an adatom or a substrate and differ by over 0.1 eV, it has the right order in 169 of 186 pairs, with a mean error of 47% of the mean difference. The measurements have errors too, and those of different laboratories sometimes differ severalfold. On the 67 that all three have, the median errors are 25% in r²SCAN+rVV10, 26% in PBEsol and 19% in RPBE.", "Against 26 measured adsorption energies of metal atoms, nearly all on metals, r²SCAN+rVV10's median error is 26% (0.53 eV; always guessing the measured median gives 15%), and it binds too strongly in 21. That misses our mark of 10%.", "A harder search from other starts, begun on another potential, was made for 24 random cases of this sort. It changed none of 31 barriers by over 0.03 eV, and 2 more had a value in only one of the searches. Rearranged structures are only met by chance, and it met one over 0.1 eV below the usual search's lowest in 1 of those cases. In one its lowest site was 1.6 eV (20%) higher.", "In 15 random cases on flat metals, two more layers with a finer k-mesh and more vacuum changed barriers by a mean of 0.01 eV (2% of their mean size) and at most 0.03 eV, and adsorption energies by a mean of 0.04 eV (1% or less of their mean size) and at most 0.14 eV. In 1 case the larger cell gave no barrier. In one more the two cells' lowest sites were unlike structures, 2.8 eV apart.", "In 11 random cases on flat metals, a wider cell changed barriers by a mean of 0.01 eV (3% of their mean size) and at most 0.07 eV, and adsorption energies by a mean of 0.04 eV (1% of their mean size) and at most 0.11 eV. In one more the two cells' lowest sites were unlike structures, 1.1 eV apart."], "meanings": "An adsorption energy is from the clean slab and the free atom, and is negative where the atom binds. A barrier for hopping is the highest saddle on the lowest route that was found from the adatom's lowest site to a copy of it, less that site's energy. A structure counts as rearranged, and not as a site, if an atom of the slab has left its place, or if the adatom lies over 2 Å below where it would touch the slab from above (by covalent radii). In an exchange the adatom takes a surface atom's place, and that atom becomes the adatom. Its barrier also counts from the lowest site.", "energies_eV": {"barrier for hopping, in the easiest direction": {"r²SCAN+rVV10": 0.969, "PBEsol": 0.972, "RPBE": 0.874}, "barrier for exchange with a surface atom": {"r²SCAN+rVV10": 0.841, "PBEsol": 0.808, "RPBE": 0.785}, "adsorption energy": {"r²SCAN+rVV10": -5.91, "PBEsol": -6.936, "RPBE": -5.487}}, "agreement_between_methods": ["The barrier for hopping spans 0.098 eV among these 3 methods, or 10% of their mean size.", "The adsorption energy spans 1.449 eV among these 3 methods, or 24% of their mean size.", "Of the easiest hop and exchange, exchange is lower in r²SCAN+rVV10, PBEsol and RPBE.", "They agree on the sign of each energy that more than one of them gives."], "rates_per_second": {"about": "At 25, 100, 250 and 400 °C, for crossing one copy of that saddle from the site that its barrier counts from, by transition-state theory with no tunnelling or recrossing. Every method takes r²SCAN+rVV10's prefactors, which treat the adatom alone, on a held slab, as a quantum harmonic oscillator. The prefactors haven't been checked against measurements, and an error of 0.1 eV in a barrier changes a rate 49-fold at 25 °C and 5.6-fold at 400 °C.", "hopping, in the easiest direction": {"prefactor": "3.2e12, 3.2e12, 3.2e12, 3.2e12 (from vibrations of 2.5, 4.7 and 5.7 THz at the site, and 3.5 and 6.2 THz across the saddle)", "r²SCAN+rVV10": "1.3e-4, 2.6e-1, 1.5e3, 1.8e5", "PBEsol": "1.2e-4, 2.4e-1, 1.4e3, 1.7e5", "RPBE": "5.4e-3, 5.0e0, 1.2e4, 9.0e5", "fastest_over_slowest": "45, 21, 8.8, 5.4"}, "exchange with a surface atom": {"prefactor": "3.2e12, 3.2e12, 3.2e12, 3.2e12 (assumed to be that for hopping in the easiest direction, so these rates may be tenfold off or more)", "r²SCAN+rVV10": "1.9e-2, 1.4e1, 2.5e4, 1.6e6", "PBEsol": "7.0e-2, 3.9e1, 5.2e4, 2.8e6", "RPBE": "1.7e-1, 7.9e1, 8.6e4, 4.2e6", "fastest_over_slowest": "8.8, 5.7, 3.5, 2.6"}}, "routes_in_r²SCAN+rVV10": {"barrier for hopping, in the easiest direction": "Routes of this height span the whole plane. On the corrected potential one of them has 2 moves, of 2.2 and 3.3 Å, and advances by (-1.8, 5.1) Å.", "barrier for exchange with a surface atom": "On the corrected potential the Si atom that is pushed out ends 2.8 Å from where the adatom was."}, "sites_and_saddles_in_r²SCAN+rVV10": {"lowest site": {"place": "a long bridge (the lattice's own site)", "nearest_neighbours_A": "1 Si at 2.28, 1 Mo at 2.43, 1 Mo at 2.56, 1 Mo at 2.57", "height_over_the_clean_slab's_outermost_atom_A": 1.4, "most_displaced_atom_of_the_slab": "Si, by 0.38 Å", "adatom's_Bader_charge_e": -0.92, "adatom's_Hirshfeld_moment_muB": 0.28, "cell's_moment_muB": 0.32, "change_in_the_work_function_eV": -0.16, "atoms_around_the_adatom_A": "Ru 0.00 0.00 0.00; Si 1.02 1.45 -1.44; Mo -1.15 -1.63 -1.40; Mo 1.65 -1.40 -1.37; Mo -1.87 1.09 -1.37; Mo -0.11 -0.15 -3.54; Mo 3.63 1.14 -1.44; Mo -0.14 3.80 -1.44"}, "saddle of the hop": {"energy_over_the_lowest_site_eV": 0.969, "place": "a short bridge", "nearest_neighbours_A": "1 Mo at 2.30, 1 Mo at 2.33", "height_over_the_clean_slab's_outermost_atom_A": 1.77, "most_displaced_atom_of_the_slab": "Mo, by 0.18 Å", "adatom's_Bader_charge_e": -0.46, "adatom's_Hirshfeld_moment_muB": 0.65, "cell's_moment_muB": 0.6, "change_in_the_work_function_eV": -0.19, "adatom's_rough_share_of_the_motion_along_the_path": 0.92, "atoms_around_the_adatom_A": "Ru 0.00 0.00 0.00; Mo -1.38 -0.17 -1.83; Mo 1.55 -0.07 -1.73; Mo -0.26 -2.60 -1.74; Si 0.64 2.53 -1.76; Mo -2.08 2.44 -1.78; Si 2.46 -2.63 -1.76; Mo -0.31 1.18 -3.93; Mo 0.63 -1.40 -3.89"}, "saddle of the exchange": {"energy_over_the_lowest_site_eV": 0.841, "nearest_neighbours_A": "1 Si at 2.28, 2 Mo at 2.47, 1 Mo at 2.51, 1 Mo at 2.88", "height_over_the_clean_slab's_outermost_atom_A": 0.8, "most_displaced_atom_of_the_slab": "Si, by 1.47 Å, with its neighbours 1 Ru at 2.28, 1 Mo at 2.42, 2 Mo at 2.51 Å", "adatom's_Bader_charge_e": -0.85, "adatom's_Hirshfeld_moment_muB": 0.0, "change_in_the_work_function_eV": 0.16, "adatom's_rough_share_of_the_motion_along_the_path": 0.51, "atoms_around_the_adatom_A": "Ru 0.00 0.00 0.00; Si 1.32 1.86 0.05; Mo -2.17 0.82 -0.85; Mo 1.50 -1.77 -0.85; Mo -1.37 -1.94 -0.80; Mo -0.27 -0.39 -2.84; Mo 3.45 0.85 -0.81; Mo -0.35 3.53 -0.81; Mo -1.14 2.15 -2.95; Mo 2.41 -0.36 -2.95; Mo 1.53 2.16 -2.91"}, "end of the exchange": {"nearest_neighbours_A": "1 Si at 2.28, 1 Mo at 2.55, 2 Mo at 2.67, 1 Mo at 2.71, 2 Mo at 2.89, 1 Mo at 2.96, 2 Mo at 2.97", "height_over_the_clean_slab's_outermost_atom_A": -0.11, "most_displaced_atom_of_the_slab": "Si, by 2.07 Å, with its neighbours 1 Ru at 2.28, 1 Mo at 2.47, 2 Mo at 2.71 Å", "place": "in the place of the atom that it pushed out", "adatom's_Bader_charge_e": -1.03, "adatom's_Hirshfeld_moment_muB": 0.0, "change_in_the_work_function_eV": 0.07, "atoms_around_the_adatom_A": "Ru 0.00 0.00 0.00; Si 0.91 1.29 1.65; Mo -0.83 -1.17 -2.11; Mo 1.05 -2.45 0.07; Mo -2.66 0.18 0.07; Mo 1.03 1.46 -2.03; Mo 2.88 0.20 0.14; Mo -0.77 2.78 0.14; Mo -1.71 -2.42 0.01; Mo -1.67 1.40 -2.02; Mo 1.88 -1.10 -2.03; Mo 2.02 2.85 0.10"}, "other site 1": {"energy_over_the_lowest_site_eV": 0.181, "place": "0.2 Å from a threefold site", "nearest_neighbours_A": "2 Mo at 2.37, 1 Si at 2.37", "height_over_the_clean_slab's_outermost_atom_A": 1.59, "most_displaced_atom_of_the_slab": "Si, by 0.14 Å", "adatom's_Bader_charge_e": -0.73, "adatom's_Hirshfeld_moment_muB": 0.0, "change_in_the_work_function_eV": -0.2, "atoms_around_the_adatom_A": "Ru 0.00 0.00 0.00; Mo -1.42 -1.04 -1.58; Mo 0.51 1.68 -1.58; Si 1.47 -1.04 -1.55; Mo -2.25 1.59 -1.62; Mo -0.41 0.29 -3.74; Mo -0.47 -3.56 -1.65; Mo 3.20 1.63 -1.65"}}, "clean_surface": {"work_function_eV": {"r²SCAN+rVV10": 4.55, "PBEsol": 4.55, "RPBE": 4.28}, "top_layer's_d_band_centre_from_the_Fermi_level_eV": {"r²SCAN+rVV10": {"Mo": -0.2}}}, "free_atom": {"moment_muB": {"r²SCAN+rVV10": 4.0, "PBEsol": 4.0, "RPBE": 4.0}}, "run_times": ["r²SCAN+rVV10 relaxation of a bulk metal in the DFT code (1 atoms): 9 s on 8 vCPUs (AMD EPYC).", "r²SCAN+rVV10 relaxation of a clean slab (64 atoms): 413 s on 16 vCPUs (AMD EPYC).", "search for sites and paths on the learned potential PET-MAD-S v1.6.0 (65 atoms): 271 s on 8 vCPUs (Intel Xeon).", "r²SCAN+rVV10 single points that steer the search in the DFT code, 7 runs (65 atoms): 77 to 746 s each on 16 vCPUs (AMD EPYC, Intel Xeon).", "search for sites and paths on the learned potential PET-MAD-S v1.6.0, corrected to the DFT points so far, 4 runs (65 atoms): 262 to 410 s each on 8 vCPUs (AMD EPYC, Intel Xeon).", "r²SCAN+rVV10 points that settle a minimum, and its search for lower states, in the DFT code, 3 runs (65 atoms): 503 to 1,775 s each on 16 vCPUs (AMD EPYC, Intel Xeon).", "r²SCAN+rVV10 points that settle a saddle, and its search for lower states, in the DFT code, 2 runs (65 atoms): 1,887 to 5,143 s each on 16 vCPUs (Intel Xeon).", "r²SCAN+rVV10 single point of a clean slab, with the search for lower states, in the DFT code (64 atoms): 351 s on 16 vCPUs (AMD EPYC).", "r²SCAN+rVV10 states of a free atom in the DFT code (1 atoms): 40 s on 8 vCPUs (AMD EPYC).", "r²SCAN+rVV10 single points for the adatom's vibrations in the DFT code, 2 runs (65 atoms): 1,012 to 1,669 s each on 16 vCPUs (AMD EPYC, AMD EPYC 9755).", "PBEsol relaxation of a bulk metal in the DFT code (1 atoms): 7 s on 8 vCPUs (AMD EPYC).", "PBEsol relaxation of a clean slab, 2 runs (64 atoms): 28 to 189 s each on 16 vCPUs (AMD EPYC).", "PBEsol single point of a clean slab, with the search for lower states, in the DFT code (64 atoms): 167 s on 16 vCPUs (AMD EPYC).", "PBEsol states of a free atom in the DFT code (1 atoms): 14 s on 8 vCPUs (AMD EPYC).", "PBEsol points that settle a minimum, and its search for lower states, in the DFT code, 2 runs (65 atoms): 448 to 950 s each on 16 vCPUs (AMD EPYC 9755).", "PBEsol points that settle a saddle, and its search for lower states, in the DFT code, 2 runs (65 atoms): 690 to 778 s each on 16 vCPUs (Intel Xeon).", "RPBE relaxation of a bulk metal in the DFT code (1 atoms): 7 s on 8 vCPUs (AMD EPYC).", "RPBE relaxation of a clean slab, 2 runs (64 atoms): 25 to 212 s each on 16 vCPUs (AMD EPYC).", "RPBE single point of a clean slab, with the search for lower states, in the DFT code (64 atoms): 278 s on 16 vCPUs (AMD EPYC).", "RPBE states of a free atom in the DFT code (1 atoms): 16 s on 8 vCPUs (AMD EPYC).", "RPBE points that settle a minimum, and its search for lower states, in the DFT code, 2 runs (65 atoms): 222 to 470 s each on 16 vCPUs (AMD EPYC, AMD EPYC 9755).", "RPBE points that settle a saddle, and its search for lower states, in the DFT code, 2 runs (65 atoms): 587 to 1,017 s each on 16 vCPUs (Intel Xeon, Intel Xeon 6975P-C)."]}